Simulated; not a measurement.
{"formula": "EuTiN2", "space_group": "Pmmn", "property": "Bader charges", "method": {"name": "r²SCAN, with Bader's analysis of the density", "program": "our DFT code", "known_error": "In our tests on over 100 crystals, our DFT code's and VASP's mean charges of an element differed by 0.01 e in the median, and by about 0.3 e at most, in perchlorates, where our DFT code's match a calculation with all the electrons."}, "notes": ["A Bader charge is not an oxidation state: in a salt it's usually smaller, and in an alloy it also counts how the atoms share the space.", "Our own script averages the atoms' charges, and gives any maximum of the density on a bond between two like atoms of a non-metal or metalloid to those atoms.", "Electrons between the atoms, as in an electride, count as an atom's unless the density has a maximum there.", "The remaining notes are on the crystal's structure and ground state.", "r²SCAN can make the volume of a compound of divalent Eu 5% too small.", "r²SCAN can choose the wrong magnetic order in a metal."], "caution": "The crystal's structure or ground state is in some doubt; see the notes after the results.", "values": {"mean_charges_e": {"Eu": 1.49, "Ti": 1.94, "N": -1.71}, "mean_basin_volumes_Å3": {"Eu": 18.1, "Ti": 7.9, "N": 14.6}}, "structure": {"origin_choice": 2, "cell": {"a": 3.645, "b": 3.997, "c": 7.586}, "sites": [["Eu", "2a", 0.25, 0.25, 0.158], ["Ti", "2a", 0.25, 0.25, 0.5868], ["N", "2a", 0.25, 0.25, 0.833], ["N", "2b", 0.25, 0.75, 0.533]], "relaxed_in": "r²SCAN", "starting_structure": "a calculated one, made by putting other elements into a structure from the Materials Project or the Crystallography Open Database and relaxing it with the learned potential PET-OMat"}, "ground_state": {"method": "r²SCAN", "program": "our DFT code", "energy_above_hull_meV_per_atom": 0, "magnetic_order": "ferromagnetic"}, "notes_on_the_results": {"notes": ["The remaining notes are on the crystal's structure and ground state.", "r²SCAN puts europium's filled 4f states too high, which often closes a gap, and then makes its magnetic order unreliable. In that functional the crystal's electrons nearly fill whole bands, so the real one may well be a semiconductor."]}, "run_times": {"this_property": ["Our DFT code, r²SCAN single point with Bader charges (8 atoms, 784 k-points, spin-polarised): 23 s on 16 vCPUs (AMD EPYC)."]}}